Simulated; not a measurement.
{"formula": "CoAs", "space_group": "Pnma", "property": "optical response and colour of a metal", "method": {"name": "r²SCAN", "program": "dft", "known_error": "In our tests on 21 metals, its reflectance near 633 nm missed the measured one by 4 percentage points in the median, but by 19 to 28 in copper, TiN and AuAl₂, and in an earlier test by 38 in VN."}, "notes": ["The spectrum is that of independent particles, without local fields or spin–orbit coupling. The free electrons' damping isn't calculated, but taken as 0.1 eV. The transitions between bands are smeared by 0.1 eV, and their lifetimes, which would smooth peaks and dips, are left out.", "A reflectance is a flat surface's at normal incidence, and the colour is that of its mirror reflection in daylight. They and ε are means over polarisations. The film is free-standing and has that mean ε, and the sunlight is AM1.5G. The sphere is far smaller than the wavelength, and a value for a range is a mean over photon energy.", "These are the figures of the magnetic order that is given, and can change much with that order. The plasma energy and colour can be far off if the moments are false.", "The lowest plasmon is taken as the first energy at which ε₁ rises through zero with an ε₂ under 2, or under 5 if that zero is sharp. The strongest peak of energy loss can lie far higher. Over 8 eV ε₁ often grazes zero, so the plasmon can be many eV wide, and another zero could have counted. Its energy hasn't been tested against measurement.", "The remaining notes are on the crystal's structure and ground state.", "r²SCAN puts the magnetic metals Cr, Fe and Co too low in energy beside many of their compounds, so one that has been made can seem unstable, most of all where that element is among its competing phases.", "r²SCAN can give a metal moments that are too large, or that the real one lacks, and can choose the wrong order."], "structure": {"cell": {"a": 5.218, "b": 3.455, "c": 5.861}, "sites": [["Co", "4c", -0.0014, 0.25, 0.2055], ["As", "4c", 0.2034, 0.25, 0.5856]], "relaxed_in": "r²SCAN", "starting_structure": "a measured one from the Crystallography Open Database"}, "values": {"unscreened_plasma_energy_of_free_electrons_eV": 3.85, "least_unscreened_plasma_energy_over_polarisations_eV": 3.35, "polarisation_of_plasmon_and_onset": "along b", "lowest_plasmon_eV": 21.79, "interband_onset_eV": null, "reflectance_percent": {"450 nm": 40, "550 nm": 46, "633 nm": 49, "650 nm": 50}, "permittivity_at_633_nm": {"ε1": 3.0, "ε2": 17}, "interband_ε2": {"0.5 eV": 31, "0.75 eV": 23, "1 eV": 23, "1.25 eV": 26, "1.5 eV": 27, "2 eV": 16, "3 eV": 13, "5 eV": 16}, "colour_CIELAB": {"L*": 74, "a*": 0, "b*": 6, "C*": 6}, "sunlight_absorbed_by_an_opaque_piece_percent": 49, "daylight_through_a_10_nm_film_percent": 29, "width_of_hyperbolic_range_eV": 0.0, "absorption_of_a_small_sphere_in_water_um2_per_um3": {"400 to 700 nm": 14, "700 to 1350 nm": 4.6}, "mean_interband_ε2_from_800_to_2500_nm": 25}, "ground_state": {"method": "r²SCAN", "program": "dft", "energy_above_hull_meV_per_atom": 17, "magnetic_order": "ferromagnetic"}, "notes_on_the_results": {"notes": ["The free electrons' plasma energy is 3.85 eV (3.4 along a, 4.4 along b and 3.8 along c). The plasmon is given for light polarised along b, where the crystal conducts best. That polarisation's ε₁ first rises through zero at 0.84 eV, but with an ε₂ of 29 that is too damped to count as a plasmon. The lowest zero that is sharp, or has little loss, is the plasmon at 21.79 eV.", "Up to 8 eV, the mean ε₂ of the transitions between bands has local peaks of 27 at 1.4 eV and 19 at 4.6 eV. For light polarised along b, the ε₂ of the transitions between bands is already over 1 at 0.3 eV, the lowest energy that is looked at, so no onset is given. A clear window, in which it stays under 1 just above the plasmon, is looked for only where the plasmon lies under 5 eV.", "At 633 nm, by axis, ε is 9.4 + 17i along a, −0.39 + 17i along b and 0.00 + 17i along c. Depending on the polarisation, it reflects 46% along a, 51% along b and 51% along c, a contrast of 5 points.", "The absorption of a small sphere of it in water has no strong, clear peak between 0.5 and 5 eV, but rises to 32 μm² per μm³ by 5 eV. The sphere's plasmon needs ε₁ near −3.5 and a small ε₂.", "From 1.35 eV to 2.02 eV, ε₁ is negative for one polarisation and positive for another, and that is the widest of several such stretches. But to count as hyperbolic it has to be larger in size than ε₂ in both, and no such range is 0.05 eV wide. Within that stretch it comes nearest at 1.76 eV, where ε is 8.9 + 19i along a, −2.4 + 21i along b and −2.9 + 23i along c."]}, "run_times": {"this_property": ["r²SCAN single point with independent-particle optics (8 atoms, 840 k-points, 54 empty bands, spin-polarised): 12 min on 16 vCPUs (AMD EPYC)."]}}